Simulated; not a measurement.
{"film": "amorphous In–Ga–Zn oxide (In:Ga:Zn = 3:2:1)", "defect": "one or two trapped holes", "series": "Trapped holes in amorphous In–Ga–Zn oxide (In:Ga:Zn = 3:2:1), from site to site", "method": "Plane-wave PAW DFT in our DFT code, at the one k-point (¼, ¼, ¼) and at the film's own fixed lattice. r²SCAN found the structures, with the middle of a smooth cutoff at 330 eV in the searches and then at 540 eV. HSE06, DD-PBE0 and HISS are single points at those structures, at 510 eV. DD-PBE0 has 1/ε∞ = 0.267 of exact exchange, by the film's calculated ε∞, and HISS is a double range-separated hybrid. An even number of electrons was relaxed without spin, and then tested for a lower magnetic state in r²SCAN, but not in the hybrids. \"HSE06, relaxed\" is no single point, but has each structure converged again in HSE06. At each charge DFT relaxed starting structures about the site. Where a first round of those gave a form of the wanted sort, with an even number of electrons, a learned potential proposed more. The lowest form of that sort was taken, which needn't be the lowest in the cell. Where hops were searched, it then settled, step by step, into any lower minimum that it reaches with its charge kept, either over less than 0.2 eV or, if that minimum is no hop away, by a way no higher than its lowest hop. The film wasn't annealed about it. No atom comes or goes, and charge 0 is the perfect film. At +2 two O are bonded, as a peroxide. The first starts lay within about 3.5 Å of the chosen O, and were followed wherever they relaxed to. At +1 one hole is trapped, within 4.2 Å of the chosen O, and may lie on other atoms. A single hole counts as trapped if two atoms have at least 0.45 of its spin in r²SCAN, by Hirshfeld's moments. r²SCAN tends to spread a hole, and to distort the film too little about it. It may find none where a hybrid would, and the hybrids' single points may bind one too weakly. That, or a missed form, would make the correlation energy U too low. So a hole was also relaxed in HSE06 directly, with the metals pushed back from one O near the defect, and the spin set there. It began from r²SCAN's lowest minimum, or from the form with no hole, and r²SCAN's starts may include its result. In \"HSE06, relaxed\", levels and comparisons between sites take the lower of the two forms, unless that hole went over 4.2 Å away. Where it's over 0.1 eV the lower, those comparisons leave out the other methods' values that involve this charge, as a film's means always do. They leave out those values in every method where HSE06's hole didn't stay at the defect, and r²SCAN's lies over 0.2 eV above one that spread or went elsewhere. A formation energy has the Fermi level at the same method's conduction edge and has Kumagai and Oba's correction for a charge's images. A level (q/q′) is the Fermi level at which those charges' lowest forms tie. Unless they say otherwise, levels are counted from the same method's conduction edge in the perfect cell, with its atoms at rest, so a positive one is in the band. The valence edge is that cell's highest filled level, and a level under it means that the holes would rather be in the band. Two charges' forms may lie at different places, and what is calculated from both then includes the energy of that move. The edges are from a 2×2×2 mesh through Γ. Electrons that spread over more than a quarter of the atoms are the band's, and give no value. Atoms' charges and spins, lengths and harmonic wavenumbers are r²SCAN's, the last with all but the defect's own atoms held. A free energy adds the ideal gases, those atoms' modes and an O₂'s spin states, less the chosen O's three modes for each O of the film that those atoms include or replace, and no other change in the film's vibrations or edges. To see whether the glass itself had relaxed, each of r²SCAN's forms was undone and relaxed, which can miss a gain. A form one hop away wasn't, and may include one. It's the end of a hop that was recorded, and others may end lower. In, Ga and Zn count as bonded to O, F or N within 2.65, 2.35 and 2.5 Å, and to Cl within 0.35 more. Two anions are bonded within 2.1 Å, or 2.3 with Cl. A metal's count of O leaves out an added O₂. Its bond to O is broken or made if it passes that length by 0.15 Å on both sides. Coordinates are in Å from the middle of the defect's anions, or from the O that has most of a lone hole, as are a form's distances to the chosen site and to other forms. The film's change leaves out any atom that is added or taken out, with its bonds.", "film's_making": "The film is modelled by 8 cubic, periodic and stoichiometric cells of 174 atoms, with no surface and no hydrogen of their own. A learned potential cooled each from a melt, at 10 K/ps from 1,900 to 700 K, at no pressure. r²SCAN relaxed the cells to zero pressure, though a cube keeps a shear stress of about 1 GPa, and aged them: it put a vacancy (neutral, and +2) or a proton at each O, or a hydride beside each metal atom, relaxed, undid that and relaxed again, and kept any form that was over 0.04 eV lower with no O–O or metal–metal bond. A wider search can still find lower ones. A sputtered or ALD film isn't made so, and its structure may differ.", "known_errors": "At 30 sites of ten such defects in three compositions, r²SCAN's search was repeated with up to twice the starts and other random shakes. Of their 55 forms, 51 kept their energy within 0.05 eV. The other four differed by 0.3 to 0.5 eV (20 to 35% of r²SCAN's mean gap), two each way, so a search can miss a lower form. In cells four times as large, relaxed again in r²SCAN at the lower cutoff and with no new search, 55 formation energies moved by 0.13 eV, and 39 levels by 0.12 (root mean squares; both about 9% of that gap). Those of charged added O, of two holes and of two trapped electrons moved by up to 0.5. One lone hole spread further there. At the same structures, 16 r²SCAN levels differed in VASP by 0.04 eV, and 47 formation energies by 0.08 (root mean squares; 3 and 6% of that gap). From each method's conduction edge, 27 two-electron levels of added O, and of N, F or Cl in an O's place, lay on average 0.60 eV higher in r²SCAN than in the RPA with G₀W₀'s edge, and 0.42 higher in HSE06 (20 and 14% of G₀W₀'s gap). DD-PBE0's and HISS's differed from the RPA's by 2 and 4% of it (root mean squares).", "lab_check": "No energy or level of this defect in an amorphous film was compared with a measurement, so those and their trends with composition are unchecked. We found no sound measured energy of a peroxide of In, Ga or Zn. In crystals, the enthalpies of making Li₂O₂, SrO₂ and BaO₂ from their metals' oxides and O₂ were compared with measured ones, at 298 K and with r²SCAN's harmonic modes. HSE06's were too high by 0.29 eV for each added O (a root mean square; 49% of their size), which misses our bar of 0.2 eV, DD-PBE0's by 49%, HISS's by 41% and r²SCAN's by 27%. HSE06's changes between metals were off by 17% of the measured changes, within our bar of 50%. In crystalline β-Ga₂O₃ a spin resonance is put down to a hole that traps itself on one O, though that is disputed. r²SCAN's search found none there, which is a miss. HSE06's direct relaxation was added after that, and so doesn't count, but traps one, with its level 0.14 eV (3% of the gap) over the valence edge. HSE06's gap of amorphous InGaZnO₄ is 21% under measured ones, and DD-PBE0's and HISS's are 8 to 9% over.", "cell": {"atoms": "In36 Ga24 Zn12 O102", "side_Å": 13.09, "film's_density_g/cm³": 6.15}, "site": "cell 6, site 92, an O that was chosen for having the largest share of its cell's highest filled level in r²SCAN", "that_O_in_the_perfect_film": {"its_metals_(and_how_many_O_each_has)": "Zn at 1.90 Å (4 O), In at 2.08 Å (5 O), In at 2.10 Å (6 O)", "Bader_charge_e": -1.27, "electron's_potential_energy_over_the_mean_at_O_eV": 0.81, "atoms_within_3.5_Å_of_it_xyz": "O 0.00 0.00 0.00; Zn -0.76 1.68 0.48; In 1.68 -0.70 1.01; In -0.26 -0.57 -2.00; O -0.19 -2.54 -0.97; O 0.35 -1.80 2.18; O 1.65 0.51 -2.33; O -2.58 1.10 0.85; O -0.33 2.61 -1.34; In -1.10 -2.70 0.92; O 2.61 -1.69 -0.60; O 0.39 2.87 1.49; O -2.65 -0.94 -1.76; Ga 1.33 2.30 -2.12; O 2.69 0.89 1.92"}, "cell's_gap_eV": {"r²SCAN": 1.32, "HSE06": 2.42, "DD-PBE0": 3.28, "HISS": 3.38, "HSE06, relaxed": 2.48}, "calculated_static_permittivity_in_the_correction": 14.0, "charges": [{"charge": "+2", "starting_structures": "47, of which 2 shared their charge with a band, or had no bond to hold it", "it_is": "a peroxide ion", "bonds": ["O–O at 1.483 Å"], "its_anions": [{"atom": "O", "its_metals_(and_how_many_O_each_has)": "Zn at 2.04 Å (4 O), In at 2.23 Å (6 O)", "Bader_charge_e": -0.68}, {"atom": "O", "its_metals_(and_how_many_O_each_has)": "Ga at 1.92 Å (4 O), Zn at 2.07 Å (5 O), Zn at 2.44 Å (5 O)", "Bader_charge_e": -0.73}], "from_the_chosen_site_Å": 2.29, "film's_change": {"furthest_move": "O by 1.73 Å", "move_over_0.5_Å": "3 O and 1 Zn", "bonds_broken": "1 In–O and 1 Zn–O", "bonds_made": "2 In–O and 1 Zn–O"}, "atoms_within_3.5_Å_xyz": "O -0.22 -0.62 0.34; O 0.22 0.62 -0.34; Ga 2.02 0.37 -0.99; Zn -1.34 0.86 -1.68; Zn -0.53 -0.15 2.30; In 0.19 -2.39 -0.96; O -0.59 -1.03 -2.46; O 2.18 -1.45 -0.94; Zn 1.23 2.19 1.23; O 0.97 0.90 2.61; O 2.77 1.54 0.23; O -2.06 -1.29 2.18; O -3.01 -0.33 -1.36; O -0.16 3.37 0.71; In -3.19 -1.29 0.47; O -2.41 2.33 -0.88", "its_own_atoms'_wavenumbers_cm⁻¹": [877, 502, 477, 340, 264, 206], "formation_energy_eV": {"r²SCAN": 2.39, "HSE06": 2.78, "DD-PBE0": 3.54, "HISS": 3.81, "HSE06, relaxed": 2.87}, "of_which_the_images'_correction_in_r²SCAN_eV": 0.37}, {"charge": "+1", "starting_structures": "11", "atoms_with_at_least_0.1_of_the_hole's_spin": [{"atom": "O", "its_metals_(and_how_many_O_each_has)": "Zn at 1.97 Å (4 O), In at 2.18 Å (5 O), In at 2.19 Å (6 O)", "Bader_charge_e": -0.87, "spin": 0.68}], "from_the_chosen_site_Å": 0.28, "film's_change": {"furthest_move": "O by 0.45 Å"}, "atoms_within_3.5_Å_xyz": "O 0.00 0.00 0.00; Zn -0.98 1.58 0.65; In 1.61 -0.92 1.14; In -0.46 -0.78 -1.99; O 1.46 0.31 -2.14; O -0.05 -1.64 2.13; O -0.51 2.38 -1.21; O -0.32 -2.60 -0.77; O -2.70 0.80 0.95; Ga 1.16 2.12 -2.00; O 0.25 2.70 1.60; O 2.48 -1.89 -0.47; O 2.56 0.70 2.02; In -1.34 -2.92 1.05; O -2.79 -1.13 -1.66", "formation_energy_eV": {"r²SCAN": 1.31, "HSE06": 1.68, "DD-PBE0": 2.05, "HISS": 2.11, "HSE06, relaxed": 1.71}, "of_which_the_images'_correction_in_r²SCAN_eV": 0.1, "the_hole_as_it_relaxed_in_HSE06_directly,_with_that_method's_lengths_and_spins": {"atoms_with_at_least_0.1_of_the_hole's_spin": [{"atom": "O", "its_metals_(and_how_many_O_each_has)": "Zn at 2.01 Å (4 O), In at 2.19 Å (5 O), In at 2.23 Å (6 O)", "spin": 0.8}], "from_the_chosen_site_Å": 0.25, "from_the_other_charges'_forms_Å": {"+2": 2.2}, "film's_change": {"furthest_move": "O by 0.42 Å"}, "formation_energy_eV": {"HSE06, relaxed": 1.71}}}], "between_the_charges'_forms_in_r²SCAN_Å": {"+2 and +1": 2.1}, "levels_from_the_conduction_edge_eV": {"(+2/0)": {"r²SCAN": -1.2, "HSE06": -1.39, "DD-PBE0": -1.77, "HISS": -1.9, "HSE06, relaxed": -1.43}, "(+2/+1)": {"r²SCAN": -1.08, "HSE06": -1.1, "DD-PBE0": -1.49, "HISS": -1.7, "HSE06, relaxed": -1.16}, "(+1/0)": {"r²SCAN": -1.31, "HSE06": -1.68, "DD-PBE0": -2.05, "HISS": -2.11, "HSE06, relaxed": -1.71}}, "those_levels_over_the_valence_edge_eV": {"(+2/0)": {"r²SCAN": 0.13, "HSE06": 1.02, "DD-PBE0": 1.51, "HISS": 1.47, "HSE06, relaxed": 1.05}, "(+2/+1)": {"r²SCAN": 0.24, "HSE06": 1.31, "DD-PBE0": 1.78, "HISS": 1.68, "HSE06, relaxed": 1.32}, "(+1/0)": {"r²SCAN": 0.01, "HSE06": 0.74, "DD-PBE0": 1.23, "HISS": 1.27, "HSE06, relaxed": 0.78}}, "correlation_energy_U,_the_second_electron's_level_less_the_first's_eV": {"r²SCAN": -0.23, "HSE06": -0.57, "DD-PBE0": -0.56, "HISS": -0.41, "HSE06, relaxed": -0.54}, "note_on_the_runs": "A run of rough relaxations has up to four, with the time of all and the steps of the longest.", "run_times": ["rough r²SCAN relaxations of a search, in our DFT code, 31 runs (174 atoms): 155 to 1,640 s each on 4 vCPUs (AMD EPYC, Intel Xeon).", "relaxations with a learned potential, and not DFT (174 atoms): 8 s on one shared H100.", "r²SCAN relaxation and single point, in our DFT code, 4 runs (174 atoms): 264 to 447 s each on 8 vCPUs (AMD EPYC).", "single points in HSE06, DD-PBE0, HISS, with the search for lower states, in our DFT code, 2 runs (174 atoms): 39 to 105 s each on one H100.", "HSE06 relaxation and single point, in our DFT code, 3 runs (174 atoms): 29 to 62 s each on one H100.", "r²SCAN force constants by finite differences, in our DFT code, 2 runs (174 atoms): 170 to 360 s each on 8 vCPUs (AMD EPYC).", "rough r²SCAN relaxations of a search, in our DFT code (174 atoms): 59 s on 8 vCPUs (AMD EPYC).", "single points in HSE06, DD-PBE0, HISS, with the search for lower states, in our DFT code (174 atoms): 38 s on one H200.", "HSE06 relaxation and single point, in our DFT code (174 atoms): 22 s on one H200.", "single points in r²SCAN, HSE06, DD-PBE0, HISS, with the search for lower states, in our DFT code (174 atoms): 124 s on one H200.", "single points in HSE06, with the search for lower states, in our DFT code (174 atoms): 36 s on one H200."]}